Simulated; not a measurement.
{"formula": "Sr3Ir4In4", "space_group": "I-43m", "property": "Bader charges", "method": {"name": "r²SCAN, with Bader's analysis of the density", "program": "our DFT code", "known_error": "In our tests on over 100 crystals, our DFT code's and VASP's mean charges of an element differed by 0.01 e in the median, and by about 0.3 e at most, in perchlorates, where our DFT code's match a calculation with all the electrons."}, "notes": ["A Bader charge is not an oxidation state: in a salt it's usually smaller, and in an alloy it also counts how the atoms share the space.", "Our own script averages the atoms' charges, and gives any maximum of the density on a bond between two like atoms of a non-metal or metalloid to those atoms.", "Electrons between the atoms, as in an electride, count as an atom's unless the density has a maximum there.", "The values leave out spin–orbit coupling."], "structure": {"cell": {"a": 8.155}, "sites": [["Sr", "6b", 0, 0.5, 0.5], ["Ir", "8c", 0.1173, 0.1173, 0.1173], ["In", "8c", 0.3003, 0.3003, 0.3003]], "relaxed_in": "r²SCAN", "starting_structure": "a calculated one from the Alexandria database"}, "values": {"mean_charges_e": {"Sr": 1.38, "Ir": -1.09, "In": 0.06}, "mean_basin_volumes_Å3": {"Sr": 20.9, "Ir": 25.6, "In": 26.5}}, "ground_state": {"method": "r²SCAN", "program": "our DFT code", "energy_above_hull_meV_per_atom": 38, "magnetic_order": "none"}, "run_times": {"this_property": ["Our DFT code, r²SCAN single point with Bader charges (11 atoms, 7×7×7 k-mesh): 25 s on 4 vCPUs (AMD EPYC)."]}}